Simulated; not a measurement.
{"formula": "BaCuCrSe3", "space_group": "P2_1/m", "property": "phonon spectrum", "method": {"name": "harmonic phonons by finite displacements in r²SCAN", "program": "The DFT code for the forces and phonopy 4.13 for the interpolation, with our own scripts for the force constants and sums", "known_error": "In our tests of r²SCAN on magnetic insulators, mostly with a U, the highest optical frequency at Γ, without any longitudinal shift, was typically 1% from the measured one and at worst 35% (17 crystals), and the entropy, which lacks the spins' part, up to 22% too low (4)."}, "notes": ["The force constants are from frozen waves at 8 distinct wavevectors, on a superlattice that is at least 7 Å across.", "The sums over the modes are given whether or not the crystal survives to each temperature, and leave out anharmonicity, thermal expansion and the spins' part.", "An instability between the calculated wavevectors could be missed, as could a weak one to a uniform strain.", "The Debye temperature is that of a Debye spectrum with the same mean frequency, and can lie far from the usual one, which rests on the sound waves.", "Wavevectors q are in the reciprocal axes of the conventional cell.", "The remaining notes are on the crystal's structure and ground state.", "r²SCAN can choose the wrong magnetic order, or give one to a crystal that really has none."], "caution": "Some of these results are doubtful; see the notes after them.", "values": {"has_imaginary_modes": false, "highest_frequency_cm-1": 261, "optical_frequencies_at_gamma_cm-1": [47, 56, 67, 68, 76, 86, 94, 96, 100, 100, 109, 110, 116, 120, 136, 141, 143, 149, 154, 158, 164, 167, 176, 177, 180, 182, 189, 199, 208, 228, 236, 249, 253], "frequencies_at_zone_boundary_cm-1": {"q = (1/2, 0, 1/2)": [20, 46, 55, 55, 68, 68, 75, 80, 81, 82, 87, 101, 101, 105, 106, 114, 120, 139, 143, 145, 150, 154, 157, 164, 170, 177, 178, 180, 182, 195, 199, 210, 227, 239, 255, 261], "q = (0, 0, 1/2)": [31, 36, 41, 44, 58, 69, 72, 77, 78, 85, 95, 98, 100, 108, 110, 117, 117, 139, 139, 140, 148, 157, 164, 167, 169, 176, 177, 177, 184, 189, 200, 208, 234, 241, 254, 260], "q = (1/2, 0, 0)": [40, 46, 47, 51, 58, 68, 75, 76, 79, 85, 93, 97, 98, 100, 110, 115, 117, 138, 139, 144, 150, 158, 158, 169, 173, 175, 176, 178, 187, 187, 198, 210, 231, 248, 250, 254], "q = (0, 1/2, 1/2)": [52, 52, 72, 72, 83, 83, 87, 87, 98, 98, 104, 104, 121, 121, 129, 129, 136, 136, 147, 147, 160, 160, 171, 171, 172, 172, 179, 179, 186, 186, 204, 204, 221, 221, 248, 248], "q = (0, 1/2, 0)": [53, 53, 72, 72, 82, 82, 87, 87, 101, 101, 107, 107, 111, 111, 129, 129, 138, 138, 152, 152, 160, 160, 164, 164, 177, 177, 180, 180, 185, 185, 204, 204, 221, 221, 246, 246], "q = (1/2, 1/2, 0)": [55, 55, 75, 75, 80, 80, 87, 87, 97, 97, 107, 107, 113, 113, 130, 130, 138, 138, 153, 153, 157, 157, 170, 170, 175, 175, 180, 180, 186, 186, 204, 204, 220, 220, 246, 246], "q = (1/2, 1/2, 1/2)": [55, 55, 75, 75, 82, 82, 85, 85, 99, 99, 104, 104, 118, 118, 126, 126, 142, 142, 149, 149, 162, 162, 165, 165, 175, 175, 180, 180, 185, 185, 204, 204, 222, 222, 246, 246]}, "dispersion_cm-1": {"(ζ, 0, 0)": {"ζ = 0": [0, 0, 0, 47, 56, 67, 68, 76, 86, 94, 96, 100, 100, 109, 110, 116, 120, 136, 141, 143, 149, 154, 158, 164, 167, 177, 177, 180, 182, 189, 199, 209, 228, 236, 249, 253], "ζ = 1/4*": [25, 28, 33, 51, 61, 65, 71, 76, 86, 91, 92, 97, 100, 104, 110, 116, 118, 138, 140, 142, 150, 156, 157, 167, 169, 177, 177, 179, 183, 189, 199, 209, 230, 241, 251, 254], "ζ = 1/2": [40, 46, 47, 51, 58, 68, 75, 76, 79, 85, 93, 97, 98, 100, 110, 115, 117, 138, 139, 144, 150, 158, 158, 169, 173, 175, 176, 178, 187, 187, 198, 210, 231, 248, 250, 254]}, "(0, ζ, 0)": {"ζ = 0": [0, 0, 0, 47, 56, 67, 68, 76, 86, 94, 96, 100, 100, 109, 110, 116, 120, 136, 141, 143, 149, 154, 158, 164, 167, 177, 177, 180, 182, 189, 199, 209, 228, 236, 249, 253], "ζ = 1/4*": [42, 51, 61, 63, 70, 81, 85, 94, 95, 96, 97, 101, 102, 109, 114, 116, 130, 136, 146, 154, 155, 156, 161, 167, 168, 169, 177, 180, 184, 185, 209, 214, 223, 226, 245, 247], "ζ = 1/2": [53, 53, 72, 72, 82, 82, 87, 87, 101, 101, 107, 107, 111, 111, 129, 129, 138, 138, 152, 152, 160, 160, 164, 164, 177, 177, 180, 180, 185, 185, 204, 204, 221, 221, 246, 246]}, "(0, 0, ζ)": {"ζ = 0": [0, 0, 0, 47, 56, 67, 68, 76, 86, 94, 96, 100, 100, 109, 110, 116, 120, 136, 141, 143, 149, 154, 158, 164, 167, 177, 177, 180, 182, 189, 199, 209, 228, 236, 249, 253], "ζ = 1/4*": [20, 22, 39, 43, 58, 58, 73, 76, 83, 91, 98, 98, 99, 108, 110, 117, 118, 137, 140, 141, 149, 157, 159, 165, 169, 177, 177, 178, 184, 189, 200, 208, 231, 240, 251, 256], "ζ = 1/2": [31, 36, 41, 44, 58, 69, 72, 77, 78, 85, 95, 98, 100, 108, 110, 117, 117, 139, 139, 140, 148, 157, 164, 167, 169, 176, 177, 177, 184, 189, 200, 208, 234, 241, 254, 260]}}, "density_of_states": {"bin_width_cm-1": 20, "percent_of_modes": [0, 1, 6, 9, 13, 12, 7, 12, 16, 7, 6, 4, 6, 0]}, "mean_frequency_cm-1": 139, "mean_frequency_by_element_cm-1": {"Ba": 85, "Cu": 118, "Cr": 202, "Se": 143}, "debye_temperature_of_the_mean_frequency_K": 267, "widest_gap_cm-1": 0, "zero_point_energy_meV_per_atom": 25.9, "vibrational_free_energy_meV_per_atom": {"50 K": 25, "100 K": 20, "200 K": -2, "298 K": -37, "600 K": -185, "1000 K": -440}, "vibrational_entropy_J_per_K_mol_atoms": {"50 K": 4.8, "100 K": 14.2, "200 K": 28.5, "298 K": 37.8, "600 K": 54.9, "1000 K": 67.5}, "isochoric_heat_capacity_J_per_K_mol_atoms": {"50 K": 9.2, "100 K": 17.8, "200 K": 22.7, "298 K": 23.9, "600 K": 24.7, "1000 K": 24.8}, "isochoric_specific_heat_at_298_K_J_per_g_K": 0.293, "mean_on_site_force_constant_N_per_m": {"Ba": 67, "Cu": 60, "Cr": 134, "Se": 105}, "rms_displacement_along_one_axis_at_298_K_Å": null, "rms_displacement_along_one_axis_at_0_K_Å": null, "rms_displacement_by_axis_at_298_K_Å": null}, "structure": {"cell": {"a": 8.128, "b": 3.98, "c": 9.095, "beta": 107.73}, "sites": [["Ba", "2e", 0.2109, 0.25, 0.2603], ["Cu", "2e", 0.0742, 0.25, 0.5864], ["Cr", "2e", 0.6707, 0.25, 0.149], ["Se", "2e", 0.1244, 0.25, 0.866], ["Se", "2e", 0.5369, 0.25, 0.858], ["Se", "2e", 0.7575, 0.25, 0.4471]], "relaxed_in": "r²SCAN", "starting_structure": "a calculated one from the Alexandria database"}, "ground_state": {"method": "r²SCAN", "program": "dft", "energy_above_hull_meV_per_atom": 17, "magnetic_order": "antiferromagnetic"}, "notes_on_the_results": {"notes": ["No Born charges could be had, so the LO–TO splitting is left out near Γ, and the top of each band of modes may be too low. So may the highest frequency, and any gap between the bands may be too wide or not be real.", "No mode is imaginary at the wavevectors that were calculated. Between them the interpolation dips to 4i cm⁻¹ in a few modes, which is probably its own error. Calculated directly at q = (1/6, 0, −1/6), where it gave 4i, the lowest mode is 12 cm⁻¹.", "The zone's boundary is listed only where a wave doubles the cell. The softest mode there has 57% of its kinetic energy on Se, 22% on Cu, 11% on Cr and 10% on Ba.", "The spectrum has no gap wider than 6 cm⁻¹.", "The displacements are unsettled and may be far off, and the sums at 50 to 200 K are less sure than the rest, since they rest on the longest waves, which the interpolation makes too soft.", "The forces are those of its calculated antiferromagnetic order at 0 K.", "The dispersion's lines are in the reciprocal axes of the conventional cell, and run from Γ up to the wave that doubles the primitive cell. A point with * is interpolated, which is least sure for the lowest branches, and can make a real mode imaginary. On a superlattice under 10 Å across, a low mode with * can be off by half or more, as one was in our test of HfVGe. Here the interpolation may well make the lowest modes too soft. Without the LO–TO splitting, its longitudinal modes may be too low at ζ = 0, and any interpolated point is less sure.", "The remaining notes are on the crystal's structure and ground state.", "Without a U, the gap in r²SCAN of a compound with moments on an open d shell can be several times too narrow."]}, "run_times": {"this_property": ["r²SCAN single point, 98 runs (spin-polarised): from 29 s (24 atoms, 96 k-points) to 5.5 min (48 atoms, 48 k-points) on 16 vCPUs, summing to 3.5 h.", "r²SCAN single point, 12 runs (144 atoms, 18 k-points, spin-polarised): 5.9 to 12 min each on 32 vCPUs (Intel Xeon), summing to 1.8 h.", "PBEsol+U single point, 12 runs (24 atoms, spin-polarised): from 17 s to 58 s (both of those: 18 k-points) on 4 vCPUs (Intel Xeon), summing to 6.6 min.", "PBEsol+U single point, 2 runs (24 atoms, spin-polarised): 34 s (80 k-points) and 1.9 min (96 k-points) on 16 vCPUs.", "PBEsol+U search for the lowest filling of the orbitals, 2 runs (24 atoms, 6 k-points, spin-polarised, light settings): 32 to 44 s each on 4 vCPUs (Intel Xeon).", "PBEsol+U relaxation (24 atoms, 72 k-points, spin-polarised, 6 steps): 37 s on 16 vCPUs (AMD EPYC).", "PBEsol+U single point with band energies, 2 runs (24 atoms, 80 k-points, spin-polarised): 45 s (bands at 5 k-points) and 57 s (bands at 100 k-points) on 16 vCPUs.", "phonopy, phonon spectrum and thermal properties from given force constants (12 atoms): 3 s on 4 vCPUs (Intel Xeon).", "phonopy, phonon density of states from given force constants (12 atoms): 2 s on 4 vCPUs (AMD EPYC).", "phonopy, phonon dispersion from given force constants (12 atoms): 2 s on 4 vCPUs (AMD EPYC).", "Together these used 114 vCPU-hours."]}}